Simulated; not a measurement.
{"fragment": "Al(N(CH3)2)2(acac)", "formula": "AlC9H19N2O2", "abbreviations": {"acac": "acetylacetonate, C5H7O2"}, "face": "IrAl(110)", "about": "Part of a network of reactions for the thermal atomic layer deposition of IrAl on itself. The slab was cut from the crystal at rev-vdW-DF2's lattice (a = 3.006 Å), and is 6.5 Å thick, with its lowest 50% of atoms held and Al and Ir outermost. In rev-vdW-DF2 it had the lowest surface energy, by only 1 to 3%, of 8 endings of 5 low-index faces that aren't polar, each in its smallest cell, at chemical potentials midway between those of the film's equilibria with its two neighbouring solids. In rev-vdW-DF2's tests of this slab with Cl, CO and an adatom, a finer k-mesh than the energies' moved an energy of adsorption by up to 0.04 eV (2.2%), a wider cell (where the site was the same) by 0.02 eV (1.0%), and more held layers by 0.08 eV (4.1%), where the percentages are of those energies' mean size.", "method": "Plane-wave PAW DFT. rev-vdW-DF2 made the structures and vibrations, from starts that learned potentials proposed, and r²SCAN+rVV10, optB88-vdW and RPBE are single points on those structures. optB88-vdW is close kin to rev-vdW-DF2, so their agreement shows little, and RPBE has no dispersion, so it binds large fragments too weakly. A star marks what is adsorbed. Each fragment is alone in its cell on a clean face, where a film that grows is crowded and rough. Energies are electronic, with no zero-point energy unless they say so. The slab is Al56Ir56, with its lowest 56 atoms held, in a cell of 1.79 nm² by 25 Å, with a dipole correction. Its k-mesh is 2×2 shifted for structures and 2×2 shifted for energies, which are extrapolated from a Gaussian smearing of 0.2 eV. Each energy had a search for lower electronic states. rev-vdW-DF2's also tested for a magnet, and the other methods have spin only where it found one. Free molecules and solids were relaxed in rev-vdW-DF2 too, in cells and meshes of their own, and each method has one cutoff for them and the slab. Atoms count as bonded within 1.22 times the sum of their covalent radii plus 0.1 Å, and hollows of different stacking aren't told apart. Wavenumbers are with the slab held still, so by the reduced mass the stretch of a bond to one of its atoms is too low, by up to about half where that atom is much the lighter.", "search": "The learned potential PET-MAD relaxed 112 starts, which were made by docking it at random sites. It then tried 96 changes to the lowest. Another learned potential relaxed 144 more starts. DFT relaxed 4 of the proposed structures.", "known_errors": ["Against 9 binding energies of H, O and small molecules on Ru, Rh and Ir, derived from measurements, the mean absolute error was 0.33 eV (29% of the mean size) in rev-vdW-DF2, 0.49 (43%) in r²SCAN+rVV10, 0.33 (29%) in optB88-vdW and 0.29 (25%) in RPBE. In rev-vdW-DF2, all of them were too strong. RPBE's error is mostly that of NH₃ and two alkanes, which it binds too weakly or not at all. In rev-vdW-DF2, 7 differences between them of over 0.2 eV (0.61 on average) were 25% off, and 100% had the right sign. So rev-vdW-DF2 missed our pass mark (0.2 eV and 25%, with differences under 50% off and 85% right in sign). Trends between faces are barely tested. No measured case had a halogen, a precursor or a large ligand, or was on Mo or a compound.", "In all 26 whole reactions that were checked against tabulated enthalpies (of metal halides, carbonyls and RuO₄), all four methods put the way from the gaseous precursor to the film too far uphill, by a mean 1.6 to 1.9 eV a molecule (47% to 57% of the mean size). Their spread doesn't show this error, and how it's shared among the steps is unknown.", "A random 75 early fragments were searched again, about three times as hard and from another seed. In rev-vdW-DF2 that found a state over 0.1 eV lower (3% of a mean formation energy) in 6 of them, by at most 0.8 eV. The larger ones among them had had about 50 to 65 starts on PET-MAD, where later ones have 112."], "first_starts_that_became_something_else_on_PET-MAD": {"Al(CH3NCH2)(N(CH3)2)(acac)* + H*": 3, "Al(N(CH3)2)(acac)* + N(CH3)2*": 3, "Al(CH3C(O)CC(CH3)O)(N(CH3)2)2* + H*": 2, "Al(CH3C(CH)O)(N(CH3)2)2(CH3CO)*": 1}, "adsorption_energy_eV": {"reaction": "Al(N(CH3)2)2(acac)(g) → Al(N(CH3)2)2(acac)*", "rev-vdW-DF2": -2.65, "r²SCAN+rVV10": -3.13, "optB88-vdW": -2.64, "RPBE": 0.25, "range": "3.38 eV, 156% of their mean size (0.49 eV without RPBE)", "signs": "differ, but only by RPBE's"}, "formation_energy_eV": {"reaction": "Al(solid) + 9 CH4(g) + 2 H2O(g) + 2 NH3(g) → Al(N(CH3)2)2(acac)* + 13.5 H2(g)", "rev-vdW-DF2": 4.15, "r²SCAN+rVV10": 4.77, "optB88-vdW": 3.69, "RPBE": 9.11, "range": "5.42 eV, 100% of their mean size (1.08 eV without RPBE)", "signs": "agree"}, "desorption": {"about": "Whole, by detailed balance with an ideal gas, assuming that every collision sticks with no barrier, on 15 sites a nm². It may react sooner. The adsorbate's atoms vibrate harmonically on a rigid slab, with imaginary modes and those under 50 cm⁻¹ raised to that, which understates the entropy of what is loosely bound.", "°C": [200, 300, 400], "rev-vdW-DF2_zero_point_change_on_adsorbing_eV": 0.05, "free_energy_of_adsorption_at_10_Pa_eV": {"rev-vdW-DF2": [-0.79, -0.41, -0.02], "r²SCAN+rVV10": [-1.27, -0.88, -0.49], "optB88-vdW": [-0.78, -0.39, -0.01]}, "log10_rate_constant_per_s": {"rev-vdW-DF2": [-4.7, 0.1, 3.5], "r²SCAN+rVV10": [-9.7, -4.0, 0.0], "optB88-vdW": [-4.6, 0.3, 3.6], "range": [5.1, 4.3, 3.6]}, "unbound_at_this_structure_or_too_weakly_bound_for_a_rate_in": ["RPBE"]}, "in_rev-vdW-DF2": {"bonded": "Al to 1 Al; C to 1 Ir (×3); O to 1 Al (×2); N to 1 Ir", "bonds_to_the_slab_Å": {"Al1–Al(s)": [3.09], "C6–Ir(s)": [2.16], "O7–Al(s)": [1.98], "C8–Ir(s)": [2.2], "C10–Ir(s)": [2.18], "O15–Al(s)": [1.89], "N29–Ir(s)": [2.25]}, "own_bonds_Å": {"C2–C6": 1.51, "Al1–O7": 1.8, "C6–O7": 1.45, "C6–C8": 1.45, "C8–C10": 1.5, "C10–C11": 1.52, "Al1–O15": 1.81, "C10–O15": 1.48, "Al1–N20": 1.79, "C16–N20": 1.45, "N20–C21": 1.45, "Al1–N29": 1.89, "C25–N29": 1.49, "N29–C30": 1.48}, "bader_charge_e": -1.07, "bader_charges_e": {"Al1": 2.48, "C2": 0.04, "C6": 0.32, "O7": -1.39, "C8": -0.11, "C10": 0.28, "C11": 0.04, "O15": -1.41, "C16": 0.36, "N20": -1.4, "C21": 0.35, "C25": 0.27, "N29": -1.22, "C30": 0.26}, "work_function_eV": {"clean": 5.18, "with_it": 4.33}, "d_band_centre_of_the_bonded_atoms_when_clean_eV": -1.7, "largest_move_of_a_slab_atom_Å": 0.3, "wavenumbers_cm-1": "58 72 78 93 117 123 137 151 176 195 200 208 211 225 238 259 266 274 284 295 300 317 332 353 356 364 365 382 426 463 475 539 544 561 627 644 656 723 752 761 888 897 939 981 991 994 1006 1020 1041 1061 1066 1083 1099 1103 1128 1133 1145 1159 1194 1223 1264 1345 1351 1369 1374 1399 1400 1408 1413 1416 1419 1422 1426 1429 1430 1436 1439 1454 1457 1474 2839 2844 2856 2862 2868 2873 2907 2918 2922 2922 2960 2968 2970 2980 2986 3000 3002 3005 3027", "poses_and_their_eV_above_it_on_the_structures_mesh": [["Al to 1 Al; C to 1 Ir (×3); O to 1 Al (×2); N to 1 Ir", 0.0], ["Al to 1 Al; C to 1 Ir (×3); O to 1 Al (×2); N to 1 Ir", 0.23], ["Al to 1 Al and 1 Ir; C to 1 Al and 1 Ir; O to 1 Al (×2); C to 1 Ir (×2); N to 1 Ir", 0.45]], "structure_Å": "Al1 0.00 0.00 2.76; C2 3.42 -1.45 2.80; H3 3.88 -2.45 2.77; H4 3.17 -1.21 3.85; H5 4.16 -0.71 2.45; C6 2.16 -1.39 1.98; O7 1.64 -0.03 2.01; C8 1.30 -2.56 1.96; H9 1.77 -3.43 2.42; C10 -0.19 -2.70 1.85; C11 -0.80 -3.47 3.00; H12 -0.56 -2.98 3.96; H13 -1.89 -3.53 2.89; H14 -0.41 -4.50 3.03; O15 -0.76 -1.34 1.81; C16 1.08 0.22 5.41; H17 1.46 -0.59 6.06; H18 1.93 0.60 4.82; H19 0.75 1.04 6.08; N20 0.01 -0.24 4.54; C21 -1.15 -0.68 5.29; H22 -1.95 -1.02 4.62; H23 -1.56 0.12 5.94; H24 -0.90 -1.53 5.97; C25 0.01 2.74 2.79; H26 0.01 2.63 3.89; H27 1.05 2.76 2.42; H28 -0.45 3.72 2.55; N29 -0.75 1.63 2.17; C30 -2.13 1.70 2.72; H31 -2.74 0.86 2.36; H32 -2.62 2.65 2.43; H33 -2.09 1.68 3.83; Al(s) -0.72 -1.05 -0.05; Ir(s) 2.10 -2.13 -0.05; Al(s) 1.92 0.62 0.16; Ir(s) -0.43 -3.67 -0.09; Ir(s) -0.61 1.55 -0.08"}, "run_times": ["a search for a fragment's poses with the learned potential PET-MAD (145 atoms): 1,099 s on 16 vCPUs (AMD EPYC).", "relaxations with a learned potential, and not DFT (145 atoms): 36 s on one shared H100.", "rev-vdW-DF2 relaxation of a slab, 5 runs (112 to 145 atoms): 81 to 380 s each on 16 vCPUs (AMD EPYC, Intel Xeon).", "rev-vdW-DF2 single point on a slab, with a search for lower electronic states, 3 runs (112 to 145 atoms): 57 to 543 s each on 16 vCPUs (AMD EPYC, Intel Xeon).", "r²SCAN+rVV10 single point on a slab, with a search for lower electronic states, 2 runs (112 to 145 atoms): 216 to 245 s each on 16 vCPUs (AMD EPYC).", "optB88-vdW single point on a slab, with a search for lower electronic states, 2 runs (112 to 145 atoms): 75 to 91 s each on 16 vCPUs (AMD EPYC, Intel Xeon).", "RPBE single point on a slab, with a search for lower electronic states, 2 runs (112 to 145 atoms): 50 to 62 s each on 16 vCPUs (AMD EPYC, Intel Xeon).", "rev-vdW-DF2 force constants of an adsorbate by finite differences in the DFT code, 6 runs (145 atoms): 833 to 1,709 s each on 16 vCPUs (AMD EPYC, Intel Xeon)."]}